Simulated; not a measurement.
{"series": "Core levels after adsorption of compounds of Ta on bare Ir(111)", "what_changes": "the ligands", "about": "These values are gathered from the members' own records, and the series may have further members that aren't given here. A pair of members is compared in the methods that have both. The methods disagree on it if two put it in opposite orders, each by more than any stated margin, and it's otherwise too close to tell if one is within that margin. Signs are counted likewise. A percentage is null where the mean size is within the margin. Agreement between methods doesn't show that they're right.", "quantities": [{"quantity": "Ta 4f7/2 binding energy from the Fermi level, in eV", "methods_and_checks": ["Plane-wave PAW DFT in VASP 6.6.1, as the difference of total energies with and without a core hole, corrected on a surface for the hole's periodic images. Each functional takes the same structure, which r²SCAN+rVV10 in our DFT code relaxed, mostly from a learned potential's proposal. Each element's binding energies are tied to one measured line, so the functionals' agreement on their size shows little, and it's their changes between members that test them. The runs have a frozen core, and on our test molecules r²SCAN's 2p shifts of Al, Si, P and S were on average 6 to 7% larger than all-electron PySCF's, by up to 0.6 eV, and some metals' were off by as large a share or more. A small shift whose initial- and final-state parts nearly cancel can be off by a larger one. A member with unlike atoms of an element gives the sort that its note names. Unless the quantity names an element, that atom can be of another element from one member to the next, as the one that binds comes first. Outside metals each face has its own zero, its vacuum level, so a change of binding energy between faces includes that of their potentials, and spectra wouldn't show it as it stands. Members can differ in their site and coverage, and their own records have the known errors."], "members": [{"member": "TaF5", "note": "4f7/2 of Ta in TaF5, bonded to 5 F, and to Ir of the surface; its sort is unchecked against measurements", "r²SCAN": 26.13, "RPBE": 25.78, "PBEsol": 25.66}, {"member": "TaCl5", "note": "4f7/2 of Ta in TaCl5, bonded to 5 Cl, and to 3 Ir of the surface; its sort is unchecked against measurements", "r²SCAN": 24.45, "RPBE": 24.2, "PBEsol": 24.12}, {"member": "Ta(NMe2)5", "note": "4f7/2 of Ta in Ta(NMe2)5, bonded to 5 N, and to 2 Ir of the surface; its own record has a doubt; its sort is unchecked against measurements", "r²SCAN": 24.4, "RPBE": 24.14, "PBEsol": 24.04}, {"member": "Ta(NtBu)(NEt2)3", "note": "4f7/2 of Ta in Ta(NtBu)(NEt2)3, bonded to 4 N, and to Ir of the surface; its sort is unchecked against measurements", "r²SCAN": 23.91, "RPBE": 23.68, "PBEsol": 23.59}], "agreement": {"margin": 0.1, "all methods": {"on_each_member's_sign": {"agree": 4, "disagree": 0}, "on_each_pair's_order": {"agree": 5, "disagree": 0, "too_close_to_tell": 1}}, "RPBE against r²SCAN": {"on_each_member's_sign": {"agree": 4, "disagree": 0}, "on_each_pair's_order": {"agree": 5, "disagree": 0, "too_close_to_tell": 1}, "mean_difference": -0.272, "mean_absolute_difference_as_percent_of_the_mean_size": 1.1, "mean_absolute_difference_in_changes_between_members_as_percent_of_their_mean_size": 5.5}, "PBEsol against r²SCAN": {"on_each_member's_sign": {"agree": 4, "disagree": 0}, "on_each_pair's_order": {"agree": 5, "disagree": 0, "too_close_to_tell": 1}, "mean_difference": -0.37, "mean_absolute_difference_as_percent_of_the_mean_size": 1.5, "mean_absolute_difference_in_changes_between_members_as_percent_of_their_mean_size": 7.2}}}, {"quantity": "shift of the named atom's line from the free molecule's, in eV", "methods_and_checks": ["Plane-wave PAW DFT in VASP 6.6.1, as the difference of total energies with and without a core hole, corrected on a surface for the hole's periodic images. Each functional takes the same structure, which r²SCAN+rVV10 in our DFT code relaxed, mostly from a learned potential's proposal. Each element's binding energies are tied to one measured line, so the functionals' agreement on their size shows little, and it's their changes between members that test them. The runs have a frozen core, and on our test molecules r²SCAN's 2p shifts of Al, Si, P and S were on average 6 to 7% larger than all-electron PySCF's, by up to 0.6 eV, and some metals' were off by as large a share or more. A small shift whose initial- and final-state parts nearly cancel can be off by a larger one. A member with unlike atoms of an element gives the sort that its note names. Unless the quantity names an element, that atom can be of another element from one member to the next, as the one that binds comes first. Outside metals each face has its own zero, its vacuum level, so a change of binding energy between faces includes that of their potentials, and spectra wouldn't show it as it stands. Members can differ in their site and coverage, and their own records have the known errors."], "members": [{"member": "TaF5", "note": "4f7/2 of Ta in TaF5, bonded to 5 F, and to Ir of the surface; counted from free TaF5's Ta bonded to 5 F; its sort is unchecked against measurements", "r²SCAN": -4.29, "RPBE": -4.2, "PBEsol": -4.03}, {"member": "TaCl5", "note": "4f7/2 of Ta in TaCl5, bonded to 5 Cl, and to 3 Ir of the surface; counted from free TaCl5's Ta bonded to 5 Cl; its sort is unchecked against measurements", "r²SCAN": -3.83, "RPBE": -3.75, "PBEsol": -3.48}, {"member": "Ta(NMe2)5", "note": "4f7/2 of Ta in Ta(NMe2)5, bonded to 5 N, and to 2 Ir of the surface; counted from free Ta(NMe2)5's Ta bonded to 5 N; its own record has a doubt; its sort is unchecked against measurements", "r²SCAN": 0.59, "RPBE": 0.49, "PBEsol": 0.78}, {"member": "Ta(NtBu)(NEt2)3", "note": "4f7/2 of Ta in Ta(NtBu)(NEt2)3, bonded to 4 N, and to Ir of the surface; counted from free Ta(NtBu)(NEt2)3's Ta bonded to 4 N; its sort is unchecked against measurements", "r²SCAN": 0.64, "RPBE": 0.56, "PBEsol": 0.78}], "agreement": {"margin": 0.1, "all methods": {"on_each_member's_sign": {"agree": 4, "disagree": 0}, "on_each_pair's_order": {"agree": 5, "disagree": 0, "too_close_to_tell": 1}}, "RPBE against r²SCAN": {"on_each_member's_sign": {"agree": 4, "disagree": 0}, "on_each_pair's_order": {"agree": 5, "disagree": 0, "too_close_to_tell": 1}, "mean_difference": -0.0025, "mean_absolute_difference_as_percent_of_the_mean_size": 3.7, "mean_absolute_difference_in_changes_between_members_as_percent_of_their_mean_size": 3.8}, "PBEsol against r²SCAN": {"on_each_member's_sign": {"agree": 4, "disagree": 0}, "on_each_pair's_order": {"agree": 5, "disagree": 0, "too_close_to_tell": 1}, "mean_difference": 0.235, "mean_absolute_difference_as_percent_of_the_mean_size": 10.1, "mean_absolute_difference_in_changes_between_members_as_percent_of_their_mean_size": 3.6}}}, {"quantity": "shift from the substrate's own line, of a surface atom that the species has changed, in eV", "methods_and_checks": ["Plane-wave PAW DFT in VASP 6.6.1, as the difference of total energies with and without a core hole, corrected on a surface for the hole's periodic images. Each functional takes the same structure, which r²SCAN+rVV10 in our DFT code relaxed, mostly from a learned potential's proposal. Each element's binding energies are tied to one measured line, so the functionals' agreement on their size shows little, and it's their changes between members that test them. The runs have a frozen core, and on our test molecules r²SCAN's 2p shifts of Al, Si, P and S were on average 6 to 7% larger than all-electron PySCF's, by up to 0.6 eV, and some metals' were off by as large a share or more. A small shift whose initial- and final-state parts nearly cancel can be off by a larger one. A member with unlike atoms of an element gives the sort that its note names. Unless the quantity names an element, that atom can be of another element from one member to the next, as the one that binds comes first. Outside metals each face has its own zero, its vacuum level, so a change of binding energy between faces includes that of their potentials, and spectra wouldn't show it as it stands. Members can differ in their site and coverage, and their own records have the known errors."], "members": [{"member": "TaF5", "note": "4f7/2 of surface Ir bonded to 9 Ir, and to F of the species; its sort is unchecked against measurements", "r²SCAN": -0.19, "RPBE": -0.2, "PBEsol": -0.19}, {"member": "TaCl5", "note": "4f7/2 of surface Ir bonded to 9 Ir, and to Cl of the species; its sort is unchecked against measurements", "r²SCAN": -0.2, "RPBE": -0.2, "PBEsol": -0.19}, {"member": "Ta(NMe2)5", "note": "4f7/2 of surface Ir bonded to 9 Ir, and to N and Ta of the species; its own record has a doubt; its sort is unchecked against measurements", "r²SCAN": -0.13, "RPBE": -0.14, "PBEsol": -0.14}, {"member": "Ta(NtBu)(NEt2)3", "note": "4f7/2 of surface Ir bonded to 9 Ir, and to N of the species; its sort is unchecked against measurements", "r²SCAN": -0.2, "RPBE": -0.2, "PBEsol": -0.19}], "agreement": {"margin": 0.1, "all methods": {"on_each_member's_sign": {"agree": 4, "disagree": 0}, "on_each_pair's_order": {"agree": 0, "disagree": 0, "too_close_to_tell": 6}}, "RPBE against r²SCAN": {"on_each_member's_sign": {"agree": 4, "disagree": 0}, "on_each_pair's_order": {"agree": 0, "disagree": 0, "too_close_to_tell": 6}, "mean_difference": -0.005, "mean_absolute_difference_as_percent_of_the_mean_size": 2.8, "mean_absolute_difference_in_changes_between_members_as_percent_of_their_mean_size": null}, "PBEsol against r²SCAN": {"on_each_member's_sign": {"agree": 4, "disagree": 0}, "on_each_pair's_order": {"agree": 0, "disagree": 0, "too_close_to_tell": 6}, "mean_difference": 0.0025, "mean_absolute_difference_as_percent_of_the_mean_size": 4.2, "mean_absolute_difference_in_changes_between_members_as_percent_of_their_mean_size": null}}}, {"quantity": "N 1s binding energy from the Fermi level, in eV", "methods_and_checks": ["Plane-wave PAW DFT in VASP 6.6.1, as the difference of total energies with and without a core hole, corrected on a surface for the hole's periodic images. Each functional takes the same structure, which r²SCAN+rVV10 in our DFT code relaxed, mostly from a learned potential's proposal. Each element's binding energies are tied to one measured line, so the functionals' agreement on their size shows little, and it's their changes between members that test them. The runs have a frozen core, and on our test molecules r²SCAN's 2p shifts of Al, Si, P and S were on average 6 to 7% larger than all-electron PySCF's, by up to 0.6 eV, and some metals' were off by as large a share or more. A small shift whose initial- and final-state parts nearly cancel can be off by a larger one. A member with unlike atoms of an element gives the sort that its note names. Unless the quantity names an element, that atom can be of another element from one member to the next, as the one that binds comes first. Outside metals each face has its own zero, its vacuum level, so a change of binding energy between faces includes that of their potentials, and spectra wouldn't show it as it stands. Members can differ in their site and coverage, and their own records have the known errors."], "members": [{"member": "Ta(NMe2)5", "note": "1s of N in Ta(NMe2)5, bonded to 2 C and Ta, and to Ir of the surface; its own record has a doubt; its sort is unchecked against measurements", "r²SCAN": 398.51, "RPBE": 398.55, "PBEsol": 398.71}, {"member": "Ta(NtBu)(NEt2)3", "note": "1s of N in Ta(NtBu)(NEt2)3, bonded to 2 C and Ta, and to Ir of the surface; its sort is unchecked against measurements", "r²SCAN": 397.99, "RPBE": 398.06, "PBEsol": 398.22}], "agreement": {"margin": 0.1, "all methods": {"on_each_member's_sign": {"agree": 2, "disagree": 0}, "on_each_pair's_order": {"agree": 1, "disagree": 0}}, "RPBE against r²SCAN": {"on_each_member's_sign": {"agree": 2, "disagree": 0}, "on_each_pair's_order": {"agree": 1, "disagree": 0}, "mean_difference": 0.055, "mean_absolute_difference_as_percent_of_the_mean_size": 0.0, "mean_absolute_difference_in_changes_between_members_as_percent_of_their_mean_size": 5.8}, "PBEsol against r²SCAN": {"on_each_member's_sign": {"agree": 2, "disagree": 0}, "on_each_pair's_order": {"agree": 1, "disagree": 0}, "mean_difference": 0.215, "mean_absolute_difference_as_percent_of_the_mean_size": 0.1, "mean_absolute_difference_in_changes_between_members_as_percent_of_their_mean_size": 5.8}}}, {"quantity": "C 1s binding energy from the Fermi level, in eV", "methods_and_checks": ["Plane-wave PAW DFT in VASP 6.6.1, as the difference of total energies with and without a core hole, corrected on a surface for the hole's periodic images. Each functional takes the same structure, which r²SCAN+rVV10 in our DFT code relaxed, mostly from a learned potential's proposal. Each element's binding energies are tied to one measured line, so the functionals' agreement on their size shows little, and it's their changes between members that test them. The runs have a frozen core, and on our test molecules r²SCAN's 2p shifts of Al, Si, P and S were on average 6 to 7% larger than all-electron PySCF's, by up to 0.6 eV, and some metals' were off by as large a share or more. A small shift whose initial- and final-state parts nearly cancel can be off by a larger one. A member with unlike atoms of an element gives the sort that its note names. Unless the quantity names an element, that atom can be of another element from one member to the next, as the one that binds comes first. Outside metals each face has its own zero, its vacuum level, so a change of binding energy between faces includes that of their potentials, and spectra wouldn't show it as it stands. Members can differ in their site and coverage, and their own records have the known errors."], "members": [{"member": "Ta(NMe2)5", "note": "1s of C in Ta(NMe2)5, bonded to 3 H and N; its own record has a doubt; its sort is unchecked against measurements. With a hole in every cell the work function is under 2 eV, so the species probably draws too many electrons.", "r²SCAN": 285.62, "RPBE": 285.62, "PBEsol": 285.62}, {"member": "Ta(NtBu)(NEt2)3", "note": "1s of C in Ta(NtBu)(NEt2)3, bonded to 2 H, N and C; its sort is unchecked against measurements", "r²SCAN": 284.86, "RPBE": 284.86, "PBEsol": 284.87}], "agreement": {"margin": 0.1, "all methods": {"on_each_member's_sign": {"agree": 2, "disagree": 0}, "on_each_pair's_order": {"agree": 1, "disagree": 0}}, "RPBE against r²SCAN": {"on_each_member's_sign": {"agree": 2, "disagree": 0}, "on_each_pair's_order": {"agree": 1, "disagree": 0}, "mean_difference": 0.0, "mean_absolute_difference_as_percent_of_the_mean_size": 0.0, "mean_absolute_difference_in_changes_between_members_as_percent_of_their_mean_size": 0.0}, "PBEsol against r²SCAN": {"on_each_member's_sign": {"agree": 2, "disagree": 0}, "on_each_pair's_order": {"agree": 1, "disagree": 0}, "mean_difference": 0.005, "mean_absolute_difference_as_percent_of_the_mean_size": 0.0, "mean_absolute_difference_in_changes_between_members_as_percent_of_their_mean_size": 1.3}}}]}